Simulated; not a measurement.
{"formula": "BaErAgS3", "space_group": "C2/m", "property": "orbital make-up of the electronic states", "method": {"name": "r²SCAN, with Löwdin's projections of the states", "program": "our DFT code", "known_error": "In our tests on 61 crystals, our DFT code and VASP agreed within 0.05 eV on a centre and 1 point on a share nine times in ten, but another choice of orbitals often changes a share by 10 to 60% of itself, and typically moves a centre by 0.1 eV, or by 0.3 for an early metal's d and 0.7 for a metal's p."}, "notes": ["Our DFT code projects the states on free atoms' orbitals, made orthogonal by Löwdin's method, and our own script averages over energy, so counts and shares are approximate.", "A shell's centre is the mean energy of the middle 80% of its filled states, over all its element's atoms, and its marks are the means around their 10% and 90% points. Its count includes its share of the bonds, so a formally empty shell has one too.", "Energies are from the valence-band top, and states are counted down to −12 eV, or −17 for Ba 5p, Er 5d and S 3p. A shell may have gaps between its marks, so its centre is a mean and needn't be a level. Weight in a distant band can pull a mark far out, and the centre too.", "The shares of the highest filled and the lowest empty state are means over any states that are degenerate with them. Those within 0.3 eV can differ, since a flatter band nearby can outweigh that state.", "The rest of the states lies in shells that aren't named, such as most elements' outer s, or in no orbital, as between the atoms. Most metals' empty p shells aren't projected on, so their neighbours' counts and shares take in part of that weight.", "The empty d shell of Ba is projected on for the shares, and not for the counts.", "The d shells of Ba and Er are wide enough to take in part of the neighbours' states, so their weight in the filled states can be too high.", "These states are calculated without spin–orbit coupling, which would split Ba 5p.", "The remaining notes are on the crystal's structure and ground state.", "Er is calculated as trivalent, with its 4f electrons held in the core, so their moment and levels are left out. Its PAW file is pslibrary's, regenerated with an added f projector that was set by agreement with VASP.", "r²SCAN puts Cu's and Ag's filled d levels too high, so such a compound's gap is typically 0.6 to 1.1 eV too narrow, and can close."], "structure": {"cell": {"a": 17.442, "b": 4.03, "c": 8.553, "beta": 102.87}, "sites": [["Ag", "4i", 0.0188, 0, 0.7104], ["Ba", "4i", 0.3642, 0, 0.9296], ["Er", "4i", 0.3363, 0, 0.4198], ["S", "2a", 0, 0, 0], ["S", "2d", 0, 0.5, 0.5], ["S", "4i", 0.1748, 0, 0.3707], ["S", "4i", 0.1763, 0, 0.7997]], "relaxed_in": "r²SCAN", "starting_structure": "a measured one from the Crystallography Open Database"}, "values": {"filled_shells": {"Ag 4d": {"electrons_per_atom": 9.9, "centre_eV": -3.33, "lower_mark_eV": -4.4, "upper_mark_eV": -1.5}, "Ba 5p": {"electrons_per_atom": 6.0, "centre_eV": -12.56, "lower_mark_eV": -13.4, "upper_mark_eV": -11.4}, "Er 5d": {"electrons_per_atom": 1.8, "centre_eV": null, "lower_mark_eV": null, "upper_mark_eV": -1.8}, "S 3p": {"electrons_per_atom": 5.0, "centre_eV": -2.55, "lower_mark_eV": -4.3, "upper_mark_eV": -1.0}}, "shares_within_0.3_eV_of_the_valence_band_top_percent": {"S 3p": 63, "Ag 4d": 29, "Er 5d": 4, "Ba 5d": 2, "the rest": 3}, "shares_within_0.3_eV_of_the_conduction_band_bottom_percent": {"Ba 5d": 44, "Er 5d": 39, "S 3p": 6, "Ag 4d": 1, "the rest": 11}, "shares_of_the_highest_filled_state_percent": {"S 3p": 65, "Ag 4d": 29, "Er 5d": 3, "Ba 5d": 2, "the rest": 1}, "shares_of_the_lowest_empty_state_percent": {"Ba 5d": 47, "Er 5d": 41, "S 3p": 3, "Ag 4d": 1, "the rest": 8}}, "ground_state": {"method": "r²SCAN", "program": "our DFT code", "energy_above_hull_meV_per_atom": 11, "magnetic_order_without_4f_moments": "none"}, "notes_on_the_results": {"notes": ["Part of Er 5d lies far down, among the s bands, which pull its lower mark down to −12.3 eV, and can pull its centre too, which comes out at −4.14 eV, so neither is given as a value.", "The highest energy at which Ba 5p holds most of the states is −12.24 eV, with no empty range between that and the next filled states."]}, "run_times": {"this_property": ["Our DFT code, r²SCAN single point with density of states, 2 runs (12 atoms, 147 k-points, 1,372-point k-mesh for the density of states): 52 to 71 s each on 16 vCPUs (AMD EPYC).", "Of these, the runs added for the analysis of the shells (methods run: r²SCAN) used 19 vCPU-minutes.", "Of these, the runs added for the analysis of the band edges (methods run: r²SCAN) used 14 vCPU-minutes.", "A calculation may also rest on runs that weren't added for it."]}}